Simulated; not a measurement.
{"formula": "Sc2(SeO3)2(SeO4)", "space_group": "P2_1/c", "property": "relaxed structure and formation energy", "method": {"name": "r²SCAN", "program": "dft", "known_error": "On oxides and halides in our tests, it missed measured formation enthalpies by 0.07 eV per atom and volumes by 1% on average. Its competing phases and elements may have used any of our builds. Put on one zero, their energies agreed within 0.13 meV per atom in nine of ten, but about one magnetic run in fifty ended in another state."}, "notes": ["A learned potential took the relaxation's first steps, and DFT finished it. No distortion of lower symmetry was looked for, except any that an order of spins or orbitals brings, so the crystal may be unstable against one.", "The hull is built from a list of measured and predicted phases of these elements, in the same method. Most of those were relaxed by a learned potential and then loosely by DFT, which in a few left the potential's cell as it was.", "In our tests the cohesive energies of 22 transition metals missed by 0.4 eV per atom on average, and a compound carries its elements' errors in proportion.", "A label such as Sc1 counts that element's sites, in the structure's order.", "The formation energy is relative to hcp Sc (ferromagnetic in r²SCAN, unlike the real metal; the moments lower that metal by about 40 meV per Sc atom), trigonal Se and O₂ molecules.", "The gap in r²SCAN is typically 20 to 30% too narrow, by our tests."], "values": {"formation_energy_eV_per_atom": -1.844, "energy_above_hull_meV_per_atom": 0, "cohesive_energy_eV_per_atom": 4.78, "band_gap_eV": 4.48, "gap_is_direct": false, "least_direct_gap_eV": 4.53, "density_g_per_cm3": 3.66, "volume_Å3_per_atom": 14.74, "magnetic_order": "none", "dimensions_of_bonding": 3, "is_polar": false, "nearest_neighbours_Å": {"Se–O": 1.63, "Sc–O": 2.04}, "neighbours": {"Sc1": "7 O at 2.04 to 2.25 Å [ScO₇ pentagonal bipyramid]", "Sc2": "7 O (6 at 2.09 to 2.16 and 1 at 2.45 Å) [distorted ScO₇ pentagonal bipyramid]", "Se1": "4 O (1 at 1.63, 2 at 1.64 and 1 at 1.65 Å) [SeO₄ tetrahedron]", "Se2 and Se3": "3 O at 1.66 to 1.73 Å [SeO₃ trigonal pyramid]", "O1, O4 and O9": "1 Se at 1.72 to 1.73 Å and 2 Sc at 2.11 to 2.25 Å", "O2, O3, O5, O6, O7 and O8": "1 Se at 1.63 to 1.67 Å and 1 Sc at 2.04 to 2.22 Å (Se–O–Sc 129 to 157°)", "O10": "1 Se at 1.71 Å and 2 Sc at 2.12 and 2.45 Å"}, "shortest_distances_of_other_pairs_Å": {"Sc–Sc": 3.6}, "lowest_mixture_of_other_formulas": [{"formula": "Sc2(SeO3)3", "space_group": "P6_3/m", "share_of_atoms": 0.622, "formation_energy_eV_per_atom": -1.937, "structure_is_from": "the Materials Project"}, {"formula": "Sc2(SeO4)3", "space_group": "P2_1/c", "share_of_atoms": 0.378, "formation_energy_eV_per_atom": -1.654, "structure_is_from": "the Materials Project"}], "energy_above_that_mixture_meV_per_atom": -14}, "measured": ["Measured at 298 K: a = 6.529 Å, b = 10.856 Å, c = 12.628 Å and β = 103.54° (Song et al., Inorganic Chemistry, 2014; COD 4338816). The relaxed volume is 1.6% larger. In the measured cell, the relaxed fractional coordinates put every atom within 0.08 Å of its measured place.", "Measured: volume 14.50 Å³/atom (298 K, diffraction)."], "structure": {"cell": {"a": 6.555, "b": 10.881, "c": 12.775, "beta": 104.01}, "sites": [["Sc", "4e", 0.1991, 0.1602, 0.409], ["Sc", "4e", 0.2688, 0.7093, 0.5368], ["Se", "4e", 0.1397, 0.6478, 0.7794], ["Se", "4e", 0.2869, 0.1039, 0.0454], ["Se", "4e", 0.3207, 0.5304, 0.1491], ["O", "4e", 0.0701, 0.1954, 0.0011], ["O", "4e", 0.0808, 0.2208, 0.7714], ["O", "4e", 0.0896, 0.5089, 0.815], ["O", "4e", 0.1236, 0.6305, 0.0864], ["O", "4e", 0.2294, 0.5282, 0.4784], ["O", "4e", 0.2734, 0.725, 0.8833], ["O", "4e", 0.2901, 0.6357, 0.6934], ["O", "4e", 0.3121, 0.0743, 0.5531], ["O", "4e", 0.4124, 0.1808, 0.9611], ["O", "4e", 0.4913, 0.1319, 0.3688]], "relaxed_in": "r²SCAN", "before_relaxation": {"source": "a measured one from the Crystallography Open Database", "space_group": "P2_1/c", "cell": {"a": 6.529, "b": 10.856, "c": 12.628, "beta": 103.54}, "sites": [["Sc", "4e", 0.1988, 0.1574, 0.4079], ["Sc", "4e", 0.2635, 0.7067, 0.5343], ["Se", "4e", 0.1367, 0.6484, 0.7786], ["Se", "4e", 0.289, 0.105, 0.0453], ["Se", "4e", 0.3213, 0.53, 0.1511], ["O", "4e", 0.0728, 0.1955, 0.0032], ["O", "4e", 0.0831, 0.2205, 0.7711], ["O", "4e", 0.0867, 0.5105, 0.8185], ["O", "4e", 0.1303, 0.6321, 0.0896], ["O", "4e", 0.2302, 0.5253, 0.4746], ["O", "4e", 0.2664, 0.7296, 0.8798], ["O", "4e", 0.2881, 0.6334, 0.6913], ["O", "4e", 0.3096, 0.0729, 0.5539], ["O", "4e", 0.416, 0.1838, 0.9615], ["O", "4e", 0.4865, 0.1266, 0.3649]]}}, "notes_on_the_results": {"notes": ["Through its 7 O, each Sc shares edges with 2 Sc and 1 Se, and corners with 5 Se. Through its 4 O, Se1 shares corners with 4 Sc. Through their 3 O, Se2 and Se3 each share an edge with 1 Sc, and corners with 3 Sc.", "Learned potentials relaxed some other structures of this formula and put them higher, and DFT didn't calculate them. The nearest is in space group P2_12_12_1, and is estimated to lie about 80 meV per atom higher.", "The relaxed crystal is itself among the listed phases, one from the Materials Project, and the Materials Project or the COD lists a sample in its space group.", "No moments survive from a start with parallel spins.", "The band gap is indirect, from a point near k = (0.08, 0, −0.48) to a point near k = (0, 0.33, 0). The least direct gap lies at Γ. Here k is in the reciprocal axes of the conventional cell."]}, "run_times": {"relaxation_and_ground_state": ["The learned potential PET-MAD, first guess at the structure, which DFT may not use (60 atoms): 20 s on 4 vCPUs (Intel Xeon).", "r²SCAN single point, 2 runs (60 atoms): 30 s (16 k-points, spin-polarised) and 34 s (54 k-points) on 16 vCPUs (AMD EPYC).", "r²SCAN relaxation (60 atoms, 16 k-points, 6 steps): 28 s on 16 vCPUs (AMD EPYC).", "r²SCAN single point with band energies, 3 runs (60 atoms, 16 k-points): from 34 s (bands at 20 k-points) to 58 s (bands at 61 k-points) on 16 vCPUs (AMD EPYC), summing to 2.2 min.", "Together these used 61 vCPU-minutes."]}}